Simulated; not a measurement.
{"formula": "LaZnAsO", "space_group": "P4/nmm", "property": "infrared spectrum", "method": {"name": "r²SCAN, from the harmonic vibrations at Γ and the Born charges", "program": "dft", "known_error": "In our tests of r²SCAN on 200 measured infrared and Raman lines of 41 crystals, half of the frequencies were within 1.6% and nine in ten within 7%, soft ones worst, but no intensity was compared with a measurement."}, "notes": ["By symmetry, the optical modes are 2A1g + 2B1g + 4Eg, seen in Raman spectra alone; and 3A2u + 3Eu, seen in infrared spectra alone.", "The lines are at their harmonic, transverse frequencies. Stability away from Γ wasn't calculated. Intensities are areas, averaged over directions and for a mole of the formula as it's written. A relative one has the largest as 100, and is null where symmetry forbids the line. Brackets give the direction of the field that is absorbed. Only the main shares of the kinetic energy are given. A line with no motion named may still stretch bonds."], "structure": {"origin_choice": 2, "cell": {"a": 4.09, "c": 9.109}, "sites": [["La", "2c", 0.25, 0.25, 0.3662], ["Zn", "2a", 0.75, 0.25, 0], ["As", "2c", 0.25, 0.25, 0.8314], ["O", "2b", 0.75, 0.25, 0.5]], "relaxed_in": "r²SCAN", "starting_structure": "a calculated one from the Materials Project"}, "values": {"infrared_active_lines": 6, "strongest_line_cm-1": 296, "its_intensity_km_per_mol": 1463, "total_intensity_km_per_mol": 3262, "highest_polar_longitudinal_frequency_cm-1": 531, "lines": [{"frequency_cm-1": 60, "symmetry": "Eu (⊥ c)", "relative_intensity": 2, "raman_active": false, "kinetic_energy": "La 43%, Zn 36%, As 18%"}, {"frequency_cm-1": 85, "symmetry": "A2u (∥ c)", "relative_intensity": 5, "raman_active": false, "kinetic_energy": "La 46%, As 34%, Zn 18%"}, {"frequency_cm-1": 88, "symmetry": "Eg", "relative_intensity": null, "raman_active": true, "kinetic_energy": "As 58%, Zn 34%"}, {"frequency_cm-1": 120, "symmetry": "Eg", "relative_intensity": null, "raman_active": true, "kinetic_energy": "La 92%"}, {"frequency_cm-1": 126, "symmetry": "B1g", "relative_intensity": null, "raman_active": true, "kinetic_energy": "Zn 100%"}, {"frequency_cm-1": 148, "symmetry": "Eu (⊥ c)", "relative_intensity": 37, "raman_active": false, "kinetic_energy": "As 57%, Zn 42%"}, {"frequency_cm-1": 179, "symmetry": "Eg", "relative_intensity": null, "raman_active": true, "kinetic_energy": "Zn 61%, As 39%"}, {"frequency_cm-1": 181, "symmetry": "A1g", "relative_intensity": null, "raman_active": true, "kinetic_energy": "As 53%, La 47%"}, {"frequency_cm-1": 198, "symmetry": "A1g", "relative_intensity": null, "raman_active": true, "kinetic_energy": "La 53%, As 47%"}, {"frequency_cm-1": 217, "symmetry": "A2u (∥ c)", "relative_intensity": 11, "raman_active": false, "kinetic_energy": "Zn 59%, As 38%"}, {"frequency_cm-1": 296, "symmetry": "Eu (⊥ c)", "relative_intensity": 100, "raman_active": false, "kinetic_energy": "O 91%", "motion": "stretches La–O"}, {"frequency_cm-1": 297, "symmetry": "B1g", "relative_intensity": null, "raman_active": true, "kinetic_energy": "O 100%", "motion": "stretches La–O"}, {"frequency_cm-1": 426, "symmetry": "Eg", "relative_intensity": null, "raman_active": true, "kinetic_energy": "O 100%", "motion": "stretches La–O"}, {"frequency_cm-1": 428, "symmetry": "A2u (∥ c)", "relative_intensity": 68, "raman_active": false, "kinetic_energy": "O 90%", "motion": "stretches La–O"}]}, "ground_state": {"method": "r²SCAN", "program": "dft", "energy_above_hull_meV_per_atom": 0, "magnetic_order": "none"}, "notes_on_the_results": {"notes": ["The Born charges, as means over directions and each element's atoms, are 4.86 for La, 1.65 for Zn, −3.02 for As and −3.49 for O.", "The remaining notes are on the crystal's structure and ground state.", "At its size, the gap in r²SCAN is typically 20 to 40% too narrow, by our tests, and can be under half the real one."]}, "run_times": {"this_property": ["r²SCAN DFPT Γ-point phonons, permittivity and Born charges with their ground state (8 atoms, 144 k-points, 1,152-point k-mesh for the density and further k-points of its own for the field's response): 57 s on 16 vCPUs (AMD EPYC)."]}}